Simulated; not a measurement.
{"formula": "Y2CuZn", "space_group": "P4/mmm", "property": "relaxed structure and formation energy", "method": {"name": "r²SCAN", "program": "dft", "known_error": "On alloys and other crystals with few anions or none in our tests, it missed measured formation enthalpies by 0.05 eV per atom and volumes by 1.5% on average. Its competing phases and elements may have used any of our builds. Put on one zero, their energies agreed within 0.13 meV per atom in nine of ten, but about one magnetic run in fifty ended in another state."}, "notes": ["A learned potential took the relaxation's first steps, and DFT finished it. No distortion of lower symmetry was looked for, except any that an order of spins or orbitals brings, so the crystal may be unstable against one.", "The hull is built from a list of measured and predicted phases of these elements, in the same method. Most of those were relaxed by a learned potential and then loosely by DFT, which in a few left the potential's cell as it was.", "In our tests the cohesive energies of 22 transition metals missed by 0.4 eV per atom on average, and a compound carries its elements' errors in proportion.", "The states at the Fermi level are averaged over about 0.1 eV.", "The formation energy is relative to hcp Y (ferromagnetic in r²SCAN, unlike the real metal; the moments lower that metal by about 40 meV per Y atom), fcc Cu and hcp Zn."], "caution": "Some of these results are doubtful; see the notes after them.", "structure": {"cell": {"a": 3.508, "c": 7.045}, "sites": [["Y", "2g", 0, 0, 0.2422], ["Cu", "1c", 0.5, 0.5, 0], ["Zn", "1d", 0.5, 0.5, 0.5]], "relaxed_in": "r²SCAN", "before_relaxation": {"source": "a calculated one from the Alexandria database", "space_group": "P4/mmm", "cell": {"a": 3.529, "c": 7.075}, "sites": [["Y", "2g", 0, 0, 0.2437], ["Cu", "1c", 0.5, 0.5, 0], ["Zn", "1d", 0.5, 0.5, 0.5]]}}, "values": {"formation_energy_eV_per_atom": -0.3, "energy_above_hull_meV_per_atom": 13, "cohesive_energy_eV_per_atom": 3.7, "band_gap_eV": 0.0, "states_at_fermi_level_per_eV_per_atom": 0.7, "unenhanced_sommerfeld_coefficient_mJ_per_K2_per_mol_of_atoms": 1.66, "density_g_per_cm3": 5.87, "volume_Å3_per_atom": 21.68, "magnetic_order": "none", "dimensions_of_bonding": 3, "is_polar": false, "nearest_neighbours_Å": {"Y–Cu": 3.01, "Y–Zn": 3.07}, "neighbours": {"Y": "4 Cu at 3.01 Å, 4 Zn at 3.07 Å and 6 Y (1 at 3.41, 4 at 3.51 and 1 at 3.63 Å)", "Cu": "8 Y at 3.01 Å, 4 Cu at 3.51 Å and 2 Zn at 3.52 Å", "Zn": "8 Y at 3.07 Å"}, "shortest_distances_of_other_pairs_Å": {"Zn–Zn": 3.51}, "lowest_mixture_of_other_formulas": [{"formula": "YCu", "space_group": "Pnma", "share_of_atoms": 0.5, "formation_energy_eV_per_atom": -0.242, "structure_is_from": "the Materials Project"}, {"formula": "YZn", "space_group": "Pm-3m", "share_of_atoms": 0.5, "formation_energy_eV_per_atom": -0.385, "structure_is_from": "the Materials Project"}], "energy_above_that_mixture_meV_per_atom": 13}, "notes_on_the_results": {"notes": ["Learned potentials relaxed some other structures of this formula and put them higher, and DFT didn't calculate them, so one may still be lower. The nearest is in space group Fm-3m, and is estimated to lie about 5 meV per atom higher.", "The relaxed crystal is itself among the listed phases, one built by analogy with a form of Tb₂CuZn.", "No lower state came from starting with parallel or opposed spins."]}, "run_times": {"relaxation_and_ground_state": ["The learned potential PET-MAD, first guess at the structure, which DFT may not use (4 atoms): 17 s on 4 vCPUs (AMD EPYC).", "r²SCAN single point, 12 runs: from 5 s (4 atoms, 384 k-points, light settings) to 17 s (8 atoms, 196 k-points, spin-polarised, light settings) on 4 vCPUs (AMD EPYC), summing to 1.9 min.", "r²SCAN relaxation (4 atoms, 432 k-points, 4 steps): 9 s on 4 vCPUs (AMD EPYC).", "r²SCAN relaxation (4 atoms, 2,352 k-points, 5 steps): 10 s on 16 vCPUs (AMD EPYC).", "r²SCAN single point with band energies (4 atoms, 512 k-points, bands at 242 k-points): 10 s on 4 vCPUs (AMD EPYC).", "Together these used 13 vCPU-minutes."]}}